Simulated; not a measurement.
{"formula": "Sm5Ga3", "space_group": "I4/mcm", "property": "phonon-limited electrical resistivity", "method": {"name": "An attempt at harmonic phonons and their coupling to the electrons by linear response in r²SCAN, without spin–orbit coupling", "program": "our DFT code", "known_error": "In our tests, several metals that have been made had an imaginary phonon in PBEsol, and of the 48 that didn't, three had one in r²SCAN."}, "notes": ["The run wasn't on the structure given, but on the one to which it relaxes again in r²SCAN without moments.", "The remaining notes are on the crystal's structure and ground state.", "Sm is calculated as trivalent, with its 4f electrons held in the core, so their moment and levels are left out. Its PAW file is pslibrary's, regenerated with an added f projector that was set by agreement with VASP."], "caution": "The crystal's structure or ground state is in some doubt; see the notes after the results.", "structure": {"cell": {"a": 7.767, "c": 14.418}, "sites": [["Sm", "4c", 0, 0, 0], ["Sm", "16l", 0.1732, 0.6732, 0.1479], ["Ga", "4a", 0, 0, 0.25], ["Ga", "8h", 0.3821, 0.8821, 0]], "relaxed_in": "r²SCAN", "starting_structure": "a calculated one from the Materials Project"}, "values": {"resistivity_300K_microohm_cm": null}, "ground_state": {"method": "r²SCAN", "program": "our DFT code", "energy_above_hull_meV_per_atom": 12, "magnetic_order_without_4f_moments": "ferromagnetic", "kind_of_order_is_decided_in_this_method": false}, "notes_on_the_results": {"notes": ["No value is given. The ground state has moments, which a run in PBEsol didn't keep, and this calculation is of the crystal without them.", "In r²SCAN it has an imaginary harmonic phonon, of 5.6i meV at q = (0.33, 0, 1) in the reciprocal axes of the cell that is given. The crystal may distort, or be held by its atoms' own motion, or the functional may be wrong. In that phonon, Sm has 92% of the atoms' mean square displacement. That displacement is 77% along c and 23% in the plane of a and b. Of the mean square motion between Sm and its nearest neighbours (Ga and Sm), 4% is along the bonds and the rest across them.", "The remaining notes are on the crystal's structure and ground state.", "Another structure of this formula, a measured one (COD 2015028) in space group P4/ncc, lies 10 meV per atom below the crystal.", "The magnetic order is undecided, since the lowest states are too close to rank with confidence. DFT often gives a metal weak moments, outside its 4f shells, that the real one lacks, so this one's may not be real. In the real crystal, ordered 4f spins can induce such weak moments, and set their order."]}, "run_times": {"this_property": ["Our DFT code, r²SCAN single point, 2 runs (16 atoms): 16 s (3×3×3 k-mesh) and 48 s (200 k-points) on 4 vCPUs (Intel Xeon).", "Our DFT code, r²SCAN relaxation (16 atoms, 5×5×5 k-mesh, 4 steps): 18 s on 16 vCPUs (Intel Xeon).", "Our DFT code, r²SCAN DFPT electron–phonon coupling with its ground state, Boltzmann resistivity and Eliashberg equations, stopped early after an imaginary phonon (16 atoms, 72 k-points, 9-point q-mesh): 6.5 min on 60 vCPUs (Intel Xeon).", "Together these used 6.6 vCPU-hours."]}}